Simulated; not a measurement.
{"formula": "InSbO4", "space_group": "P2_1/c", "property": "point defect", "of": {"defect": "interstitial Sb"}, "method": {"name": "DD-RSH-CAM supercell at one k-point, with the atoms held where r²SCAN left them after a search in PBEsol, and corrected for its size", "program": "VASP 6.6.1, with our DFT code for the band gap and the permittivities, and pydefect 0.10.1 for the correction"}, "notes": ["Charges from +5 to +1 were calculated, in a supercell of 72 atoms whose images lie 9.6 Å apart. There, at one mean-value k-point, away from Γ, VASP relaxed 19 defect structures with PBEsol, and then, with r²SCAN, the best at each charge that the defect held. A relaxation stops, often at its first step in the second functional, once it is predicted to gain under 4 meV more in the first or 8 meV in the second, and that gain is counted. One that runs out of steps may have up to 50 meV left. The size correction (after Kumagai and Oba) uses a static permittivity of 9.8 to 13.0 by axis.", "Only its likeliest places were calculated, so a lower one may have been missed. Only the nearest neighbours are listed, so longer bonds may be left out.", "The remaining notes are on the crystal's structure and ground state.", "The gap of an oxide of Zn, Cd, In or tetravalent Sn in r²SCAN is often half the real one."], "caution": "Some of these results are doubtful; see the notes after them.", "structure": {"cell": {"a": 5.754, "b": 4.802, "c": 5.691, "beta": 111.22}, "sites": [["In", "2a", 0, 0, 0], ["Sb", "2d", 0.5, 0, 0.5], ["O", "4e", 0.1712, 0.1714, 0.3686], ["O", "4e", 0.3631, 0.7141, 0.6737]], "relaxed_in": "r²SCAN", "starting_structure": "a calculated one from the Alexandria database"}, "values": {"host_band_gap_eV": 4.02, "stable_charges": [5, 3, 2, 1, 0], "further_charges_may_be_stable": true, "transition_levels": [{"charges": "+5/+3", "above_valence_band_eV": 2.34, "below_conduction_band_eV": 1.68}, {"charges": "+3/+2", "above_valence_band_eV": 3.81, "below_conduction_band_eV": 0.21, "kind": "shallow donor"}, {"charges": "+2/+1", "above_valence_band_eV": 3.93, "below_conduction_band_eV": 0.1, "kind": "shallow donor"}, {"charges": "+1/0", "above_valence_band_eV": 4.0, "below_conduction_band_eV": 0.02, "kind": "shallow donor"}]}, "ground_state": {"method": "r²SCAN", "program": "our DFT code", "energy_above_hull_meV_per_atom": 0, "magnetic_order": "none"}, "notes_on_the_results": {"notes": ["VASP then ran DD-RSH-CAM on six of the defect's structures and on the perfect cell, with the atoms held. Those are the states that were stable in r²SCAN or might become so, and the hybrid hasn't tested any other charge. The valence-band top is the perfect cell's highest level, moved by r²SCAN's step from its k-point to the true top, and the gap of 4.0 eV is DD-RSH-CAM's by our DFT code. These values leave out spin–orbit coupling, which hardly changes the ground state's gap. DD-RSH-CAM's share of exact exchange falls from 100% at short range to 24% at long range, which is the inverse of the crystal's electronic permittivity, and is half way between at 0.3 Å.", "As the Fermi level rises through the gap, the defect's charge goes from +5 to +3, then +2, then +1, then 0. (+5/+3) lies 2.34 eV above the valence-band top and 1.68 eV below the conduction-band bottom. It takes more than one electron at once (negative U), and there the charge +4 lies 0.61 eV higher. (+3/+2) is shallow: no deeper state of its electron was found, and a hydrogen-like model with a calculated band mass of 0.24 free-electron masses binds it by roughly 0.21 eV. (+2/+1) is shallow: no deeper state of its electron was found, and a hydrogen-like model with a calculated band mass of 0.24 free-electron masses binds it by roughly 0.095 eV. (+1/0) is shallow: no supercell had that charge, and a hydrogen-like model with a calculated band mass of 0.24 free-electron masses binds it by roughly 0.024 eV. No negative state was found to be stable in the gap.", "Counting from the valence-band top, the study from r²SCAN's energies, in HSE06's gap of 2.7 eV, has (+5/+4) at 1.31 eV; (+4/+3) at 1.43 eV; (+3/+2) shallow, about 0.21 eV from the conduction-band bottom by a hydrogen-like model; (+2/+1) shallow, about 0.095 eV from the conduction-band bottom by a hydrogen-like model; (+1/0) shallow, about 0.024 eV from the conduction-band bottom by a hydrogen-like model. That puts (+5/+4) 1.43 eV and (+4/+3) 1.31 eV below HSE06's conduction-band bottom. That study's energy at a charge of +4 isn't plain r²SCAN's, whose self-interaction tends to spread a carrier. The trapped electron's energy is taken from its orbital, as calculated in the same structure without that carrier. Not all of that study's levels are settled.", "At a charge of +3, it has 4 O at 1.98 to 2.11 Å, and one In atom has moved 1.6 Å away from it. At a charge of +5, it has 6 O at 1.91 to 2.18 Å, and one In atom has moved 1.6 Å away from it.", "In DD-RSH-CAM some of the charge is in a band at a charge of +2, so that state is left out.", "At a charge of +5, DD-RSH-CAM leaves a force of 1.1 eV/Å, net of any in the perfect cell, on an atom, so that state might gain up to some tenths of an eV by relaxing. With self-interaction taken out, the study in r²SCAN traps an electron 1.43 eV from the conduction-band bottom, at a charge of +4. Methods can differ by half an eV or more on such a carrier, even on one structure.", "No run was made at a charge of 0, so a deeper state there isn't ruled out. No run was made at a negative charge, since the search stops where PBEsol shows no level of the defect's own for more electrons, so such a state isn't ruled out. At a charge of +5 the correction for the cell's size is 5.6 eV. It takes the charge as a point, and hasn't been tested here at so high a charge, so what rests on that state is less sure than usual.", "These further numbers aren't settled. A state at a charge of +2 isn't counted, since some of the charge is in a band. If it is counted, then by DD-RSH-CAM's own states, at +5, +4, +3, +2 and +1, (+3/+2) lies 1.25 eV inside the conduction band. The energy of so spread an electron depends on the cell. At its one k-point, the perfect crystal's lowest empty level lies 1.00 eV above the conduction-band bottom, and the electron gains up to 0.45 eV by exchange with itself.", "A shallow level's depth isn't the hybrid's own, since the model takes its mass and permittivity from the study in r²SCAN. In our tests on nine oxides of Zn, Cd or main-group metals, DD-RSH-CAM's gap was always wider than the measured one, by 0.7 eV on average. So this gap may be too wide, and levels may lie nearer one edge or both than is given."], "on_the_method": {"known_error": "This sort of defect wasn't checked systematically, but donors' levels deeper than 0.1 eV were 0.4 eV from measured ones on average, and anion vacancies' 0.2 eV."}}, "run_times": {"this_property": ["Our DFT code, r²SCAN DFPT permittivity and Born charges with their ground state (12 atoms, 96 k-points, further k-points of its own for the field's response): 72 s on 16 vCPUs (AMD EPYC).", "Our DFT code, RPA@r²SCAN dielectric matrix at one q-point with its ground state (12 atoms, 6 k-points, 1,316 empty bands, 150 eV screening cutoff): 32 s on 16 vCPUs (Intel Xeon).", "Our DFT code, DD-RSH-CAM single point (12 atoms, 64 k-points): 35 s on 16 vCPUs (Intel Xeon).", "Our DFT code, r²SCAN single point (12 atoms, 64 k-points): 11 s on 4 vCPUs (AMD EPYC).", "Our DFT code, HSE06 single point (12 atoms, 64 k-points): 28 s on 16 vCPUs (AMD EPYC).", "Our DFT code, r²SCAN single point with band energies (12 atoms, 126 k-points, bands at 4 k-points): 13 s on 4 vCPUs (AMD EPYC).", "Our DFT code, r²SCAN DFPT Γ-point phonons, permittivity and Born charges with their ground state (12 atoms, 96 k-points, further k-points of its own for the field's response): 83 s on 16 vCPUs (AMD EPYC).", "pydefect, finite-size charge corrections, 34 runs: 2 to 5 s each on 4 vCPUs, summing to 91 s.", "Its runs, timed or not, include those on the perfect crystal, and the semilocal search for the defect's structures."]}}